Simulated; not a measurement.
{"step": "SiClI2* → SiI2* + Cl*", "face": "C54-TiSi₂(131)", "about": "Part of a network of reactions for the thermal atomic layer deposition of TiSi2 on itself. The slab was cut from the crystal at rev-vdW-DF2's lattice (a = 4.805, b = 8.267, c = 8.541 Å), and is 7.5 Å thick, with its lowest 50% of atoms held and Si and Ti outermost. In rev-vdW-DF2 its surface energy is 10% above that of the lowest face that was tried, (111), at chemical potentials midway between those of the film's equilibria with its two neighbouring solids. In rev-vdW-DF2's tests of this slab with Cl, CO and an adatom, a finer k-mesh than the energies' moved an energy of adsorption by up to 0.01 eV (0.8%), a wider cell (where the site was the same) by 0.008 eV (0.5%), and more held layers by 0.01 eV (0.7%), where the percentages are of those energies' mean size. By rev-vdW-DF2's static energies this ending would take up more Si even at the film's Si-poor limit, so a lone fragment here binds to a face that would probably be partly covered. The film is taken to be this form of the crystal, though it may grow in another, or be amorphous.", "method": "Plane-wave PAW DFT in our DFT code. rev-vdW-DF2 made the structures and vibrations, from starts that learned potentials proposed, and r²SCAN+rVV10, optB88-vdW and RPBE are single points on those structures. optB88-vdW is close kin to rev-vdW-DF2, so their agreement shows little, and RPBE has no dispersion, so it binds large fragments too weakly. A star marks what is adsorbed. Each fragment is alone in its cell on a clean face, where a film that grows is crowded and rough. Energies are electronic, with no zero-point energy unless they say so. The slab is Ti24Si48, with its lowest 36 atoms held, in a cell of 1.11 nm² by 25 Å, with a dipole correction. Its k-mesh is 2×2 shifted for structures and 3×3 shifted for energies, which are extrapolated from a Gaussian smearing of 0.2 eV. Each energy had a search for lower electronic states. rev-vdW-DF2's also tested for a magnet, and the other methods have spin only where it found one. Wavenumbers are with the slab held still, so by the reduced mass the stretch of a bond to one of its atoms is too low, by up to about half where that atom is much the lighter. Reactants and products are each at their lowest found, and apart, from runs that aren't among those timed here. Atoms count as bonded within 1.22 times the sum of their covalent radii plus 0.1 Å, and hollows of different stacking aren't told apart.", "search": "The learned potential PET-MAD began 18 scans and 40 guesses with the bonds half made, and refined the lowest. DFT tried 1 of the lowest paths, and a lower one may exist. Moves between sites and conformers are taken to be faster than the step. One calculator jumped between all these structures, which is the likely cause of any warning on its trajectory's energy.", "known_errors": ["Against 15 barriers of small molecules on Ru, Rh, Ir and NiAl, derived from measurements (three are those of functionals that match molecular beams, one of them RPBE), the mean absolute error was 0.41 eV (46% of the mean size) in rev-vdW-DF2, 0.50 (55%) in r²SCAN+rVV10, 0.35 (39%) in optB88-vdW and 0.16 (18%) in RPBE. On average rev-vdW-DF2 put the 7 from the gas 0.56 eV (77%) too low, the 5 splittings on the surface 0.29 eV (31%) too low and the 3 recombinations 0.28 eV (22%) too high. In rev-vdW-DF2, 29 differences between them of over 0.2 eV (0.87 on average) were 58% off, and 86% had the right sign. So rev-vdW-DF2 missed our pass mark (0.2 eV and 25%, with differences under 50% off and 85% right in sign). RPBE met it. Trends between faces are barely tested. No measured case had a halogen, a precursor or a large ligand, or was on Mo or a silicide.", "A random 162 steps were searched again on PET-MAD alone, about three times as hard and from another seed. In rev-vdW-DF2 its top was over 0.1 eV lower (about 14% of a typical barrier) in 24, and that much higher in 11. Only 10 of the lower ones were converged saddles that lead to the products, and those were at most 0.5 eV lower.", "As a test of the program alone, VASP made r²SCAN+rVV10 single points on the same structures for 1099 steps of smaller fragments without spin. Its barriers differed from our DFT code's by a mean 0.004 eV (0.6% of their mean size), and by at most 0.03."], "outcome": "On the lowest proposed path DFT found no saddle, and its products relaxed straight back to the reactants. The path may rise further, so the barrier is a lower bound for it. The top is no stationary point: DFT relaxed it with its reacting coordinates held where PET-MAD's path was highest, and with springs on any other bond within the adsorbate that was about to part.", "top_above_the_reactants_eV": {"rev-vdW-DF2": 0.07, "r²SCAN+rVV10": 0.08, "optB88-vdW": 0.06, "RPBE": 0.05, "range": "0.03 eV, of values near zero (0.02 eV without RPBE)"}, "reaction_energy_eV": {"rev-vdW-DF2": -0.36, "r²SCAN+rVV10": -0.43, "optB88-vdW": -0.44, "RPBE": -0.52, "range": "0.16 eV, 37% of their mean size (0.08 eV without RPBE)", "signs": "agree"}, "rates": {"about": "By transition-state theory, at kT/h over the highest in free energy of the top and the two sides, with no tunnelling, diffusion or count of equivalent paths. Where two fragments meet, a constant is per site, and is to be multiplied by both coverages. The adsorbate's atoms vibrate harmonically on a rigid slab, with imaginary modes and those under 50 cm⁻¹ raised to that, which understates the entropy of what is loosely bound.", "°C": [200, 300, 400], "forward": {"rev-vdW-DF2_zero_point_change_to_the_top_eV": 0.0, "rev-vdW-DF2_prefactor_over_the_top_at_300_°C_per_s": "1.1e+12", "log10_rate_constant_per_s": {"rev-vdW-DF2": [11.3, 11.4, 11.5], "r²SCAN+rVV10": [11.2, 11.4, 11.5], "optB88-vdW": [11.4, 11.5, 11.6], "RPBE": [11.5, 11.6, 11.7], "range": [0.3, 0.2, 0.2], "range_without_RPBE": [0.2, 0.1, 0.1]}}, "backward": {"rev-vdW-DF2_zero_point_change_to_the_top_eV": -0.01, "rev-vdW-DF2_prefactor_over_the_top_at_300_°C_per_s": "8.6e+11", "log10_rate_constant_per_s": {"rev-vdW-DF2": [7.4, 8.2, 8.8], "r²SCAN+rVV10": [6.6, 7.5, 8.2], "optB88-vdW": [6.7, 7.6, 8.2], "RPBE": [5.9, 6.9, 7.7], "range": [1.5, 1.3, 1.1], "range_without_RPBE": [0.8, 0.7, 0.6]}}}, "in_rev-vdW-DF2": {"apart": {"SiClI2*": "Si to 1 Si and 2 Ti; I to 1 Ti (×2)", "Cl*": "Cl to 1 Ti", "SiI2*": "Si to 1 Si and 1 Ti; I to 1 Ti"}, "along_the_path": {"before": {"eV_against_the_top_on_the_structures_mesh": 0.0, "parting_Cl1–Si2_Å": 2.4, "bonded": "Cl to 1 Ti; Si to 2 Ti; I to 1 Ti"}, "top": {"eV_against_the_top_on_the_structures_mesh": 0.0, "parting_Cl1–Si2_Å": 2.44, "bonded": "Cl to 1 Ti; Si to 2 Ti; I to 1 Ti"}}, "at_the_top": {"bonds_to_the_slab_Å": {"Cl1–Ti(s)": [2.38], "Si2–Ti(s)": [2.53, 3.04], "I3–Ti(s)": [2.82]}, "own_bonds_Å": {"Cl1–Si2": 2.44, "Si2–I3": 2.79, "Si2–I4": 2.5}, "bader_charge_e": -0.79, "bader_charges_e": {"Cl1": -0.64, "Si2": 0.66, "I3": -0.4, "I4": -0.41}, "work_function_eV": {"clean": 4.38, "with_it": 4.84}, "d_band_centre_of_the_bonded_atoms_when_clean_eV": 1.04, "largest_move_of_a_slab_atom_Å": 0.12, "wavenumbers_cm-1": "26 30 43 57 73 95 104 128 152 189 267 354", "structure_Å": "Cl1 0.00 0.00 2.40; Si2 0.10 -2.35 1.78; I3 -2.55 -2.56 2.59; I4 1.28 -3.12 3.86; Ti(s) 0.03 0.12 0.03; Ti(s) 0.91 -2.83 -0.56; Ti(s) -3.61 -3.09 0.03"}}, "run_times": ["a search for a fragment's poses with the learned potential PET-MAD (76 atoms): 492 s on 16 vCPUs (AMD EPYC).", "a search for a step's saddles with the learned potential PET-MAD (76 atoms): 1,379 s on 16 vCPUs (AMD EPYC).", "rev-vdW-DF2 search for a saddle and its ends in our DFT code, with the learned potential PET-MAD choosing the steps (76 atoms): 454 s on 16 vCPUs (Intel Xeon).", "rev-vdW-DF2 relaxation of a slab in our DFT code (72 atoms): 31 s on 16 vCPUs (AMD EPYC).", "rev-vdW-DF2 single point on a slab in our DFT code, with a search for lower electronic states, 3 runs (72 to 76 atoms): 14 to 756 s each on 16 vCPUs (AMD EPYC, Intel Xeon).", "r²SCAN+rVV10 single point on a slab in our DFT code, with a search for lower electronic states, 2 runs (72 to 76 atoms): 104 to 333 s each on 16 vCPUs (AMD EPYC, Intel Xeon).", "optB88-vdW single point on a slab in our DFT code, with a search for lower electronic states, 2 runs (72 to 76 atoms): 31 to 39 s each on 16 vCPUs (AMD EPYC, Intel Xeon).", "RPBE single point on a slab in our DFT code, with a search for lower electronic states, 2 runs (72 to 76 atoms): 40 to 96 s each on 16 vCPUs (Intel Xeon).", "rev-vdW-DF2 force constants of an adsorbate by finite differences in our DFT code (76 atoms): 1,122 s on 16 vCPUs (Intel Xeon)."]}